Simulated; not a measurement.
{"formula": "YV2Al20", "space_group": "Fd-3m", "property": "pair of antisites", "of": {"defect": "Al and Y on each other's sites", "charge": 0}, "method": {"name": "r²SCAN supercell, relaxed in a fixed cell", "program": "dft", "known_error": "It wasn't checked against measurement; in our tests larger cells changed it by up to 0.52 eV, and may change it by more where the two atoms aren't neighbours or leave their sites."}, "notes": ["Two nearby atoms of unlike elements, from among Al, V and Y, were exchanged in a supercell of 92 atoms that repeats every 10.2 Å, and all atoms were relaxed in the fixed cell.", "An element's sites are numbered in the order in which the structure lists them."], "structure": {"origin_choice": 2, "cell": {"a": 14.397}, "sites": [["Y", "8a", 0.125, 0.125, 0.125], ["V", "16d", 0.5, 0.5, 0.5], ["Al", "16c", 0, 0, 0], ["Al", "48f", 0.4868, 0.125, 0.125], ["Al", "96g", 0.0589, 0.0589, 0.3257]], "relaxed_in": "r²SCAN", "starting_structure": "a measured one from the Crystallography Open Database"}, "values": {"energy_to_exchange_two_nearby_atoms_eV": 1.0}, "ground_state": {"method": "r²SCAN", "program": "dft", "energy_above_hull_meV_per_atom": 0, "magnetic_order": "none"}, "notes_on_the_results": {"notes": ["The cheapest pair is Al1–Y (3.12 Å), whose exchange takes 1.00 eV.", "The mean distance to the atoms that were nearest to each site goes from 3.08 to 3.11 Å with Y on Al1's site (13 Al and 1 Y, which end at 3.05 to 3.37 Å) and from 3.17 to 3.12 Å with Al on Y's site (1 Y and 15 Al, which end at 2.92 to 3.24 Å).", "A learned potential (PET-OMat) gave DFT its first guesses, and found no other low minimum by pushing the atoms around this pair, leaving aside any in which it goes back. Also relaxed: Al2–V (2.55 Å), 0.97 eV higher; Al3–V (2.78 Å), 0.97 eV higher. That comparison is only on the relaxation's coarser k-points. Further pairs were relaxed only with that potential, which puts Al1–V (5.09 Å), Al3–Y (3.19 Å), Al2–Y (5.21 Å) and 2 more higher, though it can misrank them."]}, "run_times": {"this_property": ["The learned potential PET-OMat, relaxations of a supercell with an antisite pair (92 atoms, 8 defect positions): 67 s on 16 vCPUs (AMD EPYC).", "r²SCAN relaxation in a fixed cell, 5 runs (92 atoms, 18 k-points): from 30 s (4 steps) to 3.6 min (spin-polarised, 4 steps) on 16 vCPUs, summing to 7.2 min.", "r²SCAN single point, 7 runs: from 26 s (46 atoms, 192 k-points) to 3.8 min (92 atoms, 18 k-points, spin-polarised) on 16 vCPUs (Intel Xeon), summing to 17 min.", "r²SCAN single point (46 atoms, 36 k-points): 27 s on 4 vCPUs (Intel Xeon).", "Together these used 6.7 vCPU-hours.", "Its runs, timed or not, include those on the perfect crystal."]}}